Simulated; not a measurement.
{"formula": "Ba2NdSbO6", "space_group": "R-3", "property": "lattice thermal conductivity", "of": {"temperature_K": 300}, "method": {"name": "the phonons' Boltzmann equation with three-phonon, four-phonon and isotope scattering, and wave-like tunnelling between branches, on forces from r²SCAN", "program": "Our DFT code, phono3py 4.13 and FourPhonon 1.3, with our own scripts for the force constants", "known_error": "In our test of r²SCAN near 300 K on 7 crystals with such strongly damped phonons, it was typically a factor of 1.4 from the measured value, and mostly too low."}, "notes": ["The crystal is taken as perfectly ordered, and any mixing of its elements on one kind of site, as in a solid solution, would usually lower the conductivity, and greatly if their masses differ widely.", "The conductivity is a mean over directions, for the perfect lattice as it is at 0 K, whether or not that survives to this temperature.", "The force constants were fitted to the forces in 142 randomly displaced supercells, with Born charges found by perturbation theory in our DFT code with r²SCAN.", "The strongest bonds set the cubic forces' share, which says little of a loosely held atom.", "The carriers' medians are weighted by the heat that each mode carries, and that of the free path needn't be the product of the other two. These medians follow whichever modes still carry the heat, so more scattering can raise them.", "Branches are counted from the lowest at each wavevector.", "The phonons' mesh has 1,215 wavevectors, and a listed mode's share of the heat is that of all its equivalent wavevectors together. The modes nearest Γ also stand for the longer waves that the mesh misses, so their shares, and those of the lowest frequencies, depend on the mesh. The four-phonon rates are sampled at random, so the lifetime and share of a mode that is scattered mostly that way can be far off.", "Tunnelling between branches is in the conductivity, and is left out of the shares of the heat and of the medians.", "The 4f levels of Nd, which scatter phonons and hold heat in a real crystal, are left out.", "Wavevectors q are in the reciprocal axes of the conventional cell.", "Our tests of these vibrations against measurement had no crystal with a partly filled 4f shell in the core.", "The values leave out spin–orbit coupling.", "The remaining notes are on the crystal's structure and ground state.", "Nd is calculated as trivalent, with its 4f electrons held in the core, so their moment and levels are left out. Its PAW file is pslibrary's, regenerated with an added f projector that was set by agreement with VASP.", "The gap in r²SCAN is usually too narrow, but the 4f levels that are left out, above all Pr's and Tb's, can really lie inside a wide gap, and make the real one narrower still.", "The ground state's values with spin–orbit coupling are our DFT code's without it, plus the changes that VASP finds in r²SCAN, since our DFT code can't add it with our PAW files that hold 4f electrons in the core."], "caution": "Some of these results are doubtful; see the notes after them.", "structure": {"cell": {"a": 6.087, "c": 14.798}, "sites": [["Ba", "6c", 0, 0, 0.251], ["Nd", "3a", 0, 0, 0], ["Sb", "3b", 0, 0, 0.5], ["O", "18f", 0.0273, 0.4727, 0.2443]], "relaxed_in": "r²SCAN", "starting_structure": "a calculated one from the Materials Project"}, "values": {"conductivity_W_per_m_K": 1.4, "conductivity_by_axis_W_per_m_K": {"a": 1.4, "b": 1.4, "c": 1.5}, "isotopically_pure_conductivity_W_per_m_K": 1.4, "conductivity_in_100_nm_grains_W_per_m_K": 1.4, "conductivity_by_axis_within_one_100_nm_grain_W_per_m_K": {"a": 1.4, "b": 1.4, "c": 1.4}, "frequency_below_which_heat_is_carried_in_100_nm_grains_cm-1": {"50%": 130, "90%": 400}, "percent_of_heat_by_the_lowest_three_branches_in_100_nm_grains": 26, "lattice_thermal_diffusivity_mm2_per_s": 0.65, "isochoric_heat_capacity_MJ_per_m3_K": 2.17, "heat_carriers": {"median_free_path_nm": 1.7, "median_speed_km_per_s": 1.9, "median_lifetime_ps": 0.93, "percent_of_heat_capacity_that_carries_half_the_heat": 11}, "frequency_below_which_heat_is_carried_cm-1": {"50%": 129, "90%": 399}, "percent_of_heat_by_frequency_cm-1": {"0 to 100": 37, "100 to 200": 40, "200 to 300": 8, "300 to 400": 6, "400 to 500": 2, "500 to 600": 6, "over 600": 2}, "percent_of_heat_by_branch": {"1": 9, "2": 13, "3": 5, "4": 2, "5": 4, "6": 2, "7 to 30": 64}, "modes_that_carry_the_most_heat": [{"branch": 3, "at": "q = (0, 0, 1/5)", "equivalent_wavevectors": 2, "frequency_cm-1": 24, "speed_km_per_s": 5.4, "lifetime_ps": 7.6, "percent_of_heat": 1.2}, {"branch": 2, "at": "q = (1/9, 0, 0)", "equivalent_wavevectors": 6, "frequency_cm-1": 21, "speed_km_per_s": 3.2, "lifetime_ps": 2.9, "percent_of_heat": 0.8}, {"branch": 2, "at": "q = (0, 1/9, 2/5)", "equivalent_wavevectors": 6, "frequency_cm-1": 33, "speed_km_per_s": 2.7, "lifetime_ps": 5.0, "percent_of_heat": 0.6}, {"branch": 2, "at": "q = (0, 1/9, 1/5)", "equivalent_wavevectors": 6, "frequency_cm-1": 22, "speed_km_per_s": 2.5, "lifetime_ps": 4.1, "percent_of_heat": 0.5}, {"branch": 3, "at": "q = (0, 0, 2/5)", "equivalent_wavevectors": 2, "frequency_cm-1": 48, "speed_km_per_s": 5.0, "lifetime_ps": 4.3, "percent_of_heat": 0.5}, {"branch": 2, "at": "q = (1/9, 0, 1/5)", "equivalent_wavevectors": 6, "frequency_cm-1": 23, "speed_km_per_s": 3.0, "lifetime_ps": 2.6, "percent_of_heat": 0.5}, {"branch": 5, "at": "q = (0, 1/9, 1/5)", "equivalent_wavevectors": 6, "frequency_cm-1": 55, "speed_km_per_s": 4.7, "lifetime_ps": 0.82, "percent_of_heat": 0.4}, {"branch": 2, "at": "q = (0, 1/9, 3/5)", "equivalent_wavevectors": 6, "frequency_cm-1": 44, "speed_km_per_s": 2.6, "lifetime_ps": 3.8, "percent_of_heat": 0.4}], "heat_capacity_weighted_anharmonic_linewidth_percent_of_frequency": 4.5, "cubic_forces_at_classical_thermal_displacements_percent_of_harmonic": 14, "four_phonon_percent_of_heat_carrying_phonons_scattering": 26, "tunnelling_percent_of_conductivity": 26}, "ground_state": {"method": "r²SCAN", "program": "our DFT code", "energy_above_hull_meV_per_atom": 0, "magnetic_order_without_4f_moments": "none"}, "notes_on_the_results": {"notes": ["The conductivity would be 36% higher without four-phonon scattering, and 3% lower in the relaxation-time approximation.", "The grains' walls are taken to scatter every phonon. The conductivity in grains includes 0.37 W/(m K) of tunnelling, which was calculated again with the walls' scattering added to the modes' widths. The values by axis within one grain include tunnelling.", "Tunnelling isn't calculated again for the mean values without four-phonon scattering and with one isotope of each element, but is held at 0.37 W/(m K).", "By the fitted force constants, the lowest optical mode at Γ is 28 cm⁻¹, with 94% of its kinetic energy on O; and the lowest mode of the waves that double the cell, at q = (1/2, 0, 1/2), is 59 cm⁻¹, moving the atoms mostly perpendicular to c, with 63% of its kinetic energy on Ba, 19% on O and 18% on Nd. Under 40 cm⁻¹ the fit can be off by tens of cm⁻¹, and can hide a weak instability. A mode can be low because its atoms are heavy, so these shares needn't show which atom is held most loosely.", "At 300 K its phonons are strongly damped. Heat then also shifts their frequencies, which is left out, and can change the value by a third or more.", "A separate calculation of its harmonic spectrum, by frozen waves, found no imaginary mode at its own wavevectors."]}, "run_times": {"this_property": ["Drawing of randomly displaced supercells: 2 s on 4 vCPUs (Intel Xeon).", "Our DFT code, r²SCAN single point, 124 runs: from 9 s (30 atoms, 4 k-points) to 21 s (40 atoms, 2×2×2 k-mesh) on 4 vCPUs (AMD EPYC), summing to 33 min.", "Our DFT code, r²SCAN single point, 22 runs (50 atoms): from 8 s to 15 s (both of those: 2×2×2 k-mesh) on 16 vCPUs (AMD EPYC), summing to 4.0 min.", "Our DFT code, r²SCAN DFPT permittivity and Born charges with their ground state (10 atoms, 4×4×4 k-mesh, 4×4×4 k-mesh for the field's response in a reduced basis, 8×8×8 k-mesh for the sum of the electric susceptibility): 58 s on 16 vCPUs (AMD EPYC).", "phono3py and FourPhonon, phonon Boltzmann transport with three-phonon scattering and randomly sampled four-phonon processes, after a fit of force constants to given forces (10 atoms, 1,215 three-phonon q-points): 4.0 min on 16 vCPUs (Intel Xeon).", "Together these used 4.6 vCPU-hours."]}}